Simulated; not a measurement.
{"formula": "CsRbPdH2", "space_group": "R3m", "property": "electric field gradients and quadrupole couplings", "method": {"name": "r²SCAN+rVV10", "program": "dft", "known_error": "In our tests on 74 crystals, 83 quadrupole couplings of various elements lay typically 10% from the measured ones, and within 25% four times in five, though small ones can be far off."}, "notes": ["The gradients are for atoms at rest. Vzz is the tensor's principal value of largest size. A coupling is the size of eQVzz/h, for the isotope's tabulated quadrupole moment Q (Stone, IAEA, INDC(NDS)-0833, 2021). A site's number counts its element's sites in the structure's order.", "Our tests had no ²H.", "The remaining notes are on the crystal's structure and ground state.", "The gap in r²SCAN+rVV10 is typically 20 to 30% too narrow, by our tests."], "values": {"sites": {"Cs": {"Vzz_1e21_V_per_m2": 4.88, "asymmetry": 0.0, "isotope": "133Cs", "quadrupole_coupling_size_MHz": 0.405, "highest_NQR_line_MHz": 0.087}, "Rb": {"Vzz_1e21_V_per_m2": 1.68, "asymmetry": 0.0, "Vzz_axis": "along c (towards a neighbouring H)", "isotope": "87Rb", "quadrupole_coupling_size_MHz": 5.43, "highest_NQR_line_MHz": 2.72}, "Pd": {"Vzz_1e21_V_per_m2": null}, "H1": {"Vzz_1e21_V_per_m2": 0.87, "asymmetry": 0.0, "isotope": "2H", "quadrupole_coupling_size_MHz": 0.06, "highest_NQR_line_MHz": 0.045}, "H2": {"Vzz_1e21_V_per_m2": 0.96, "asymmetry": 0.0, "isotope": "2H", "quadrupole_coupling_size_MHz": 0.066, "highest_NQR_line_MHz": 0.05}}}, "structure": {"cell": {"a": 5.318, "c": 18.25}, "sites": [["Cs", "3a", 0, 0, 0], ["Rb", "3a", 0, 0, 0.4962], ["Pd", "3a", 0, 0, 0.7444], ["H", "3a", 0, 0, 0.6516], ["H", "3a", 0, 0, 0.8355]], "relaxed_in": "r²SCAN+rVV10", "starting_structure": "a calculated one from the Open Quantum Materials Database"}, "ground_state": {"method": "r²SCAN+rVV10", "program": "dft", "energy_above_hull_meV_per_atom": 28, "magnetic_order": "none"}, "notes_on_the_results": {"notes": ["In 10²¹ V/m², Vzz comes out as −29.9 (asymmetry 0.00) at Pd. That isn't given as a value, since it's what is left of large parts that cancel, on which our codes have disagreed."]}, "run_times": {"this_property": ["r²SCAN+rVV10 single point with electric field gradients (5 atoms, 245 k-points): 9 s on 4 vCPUs (AMD EPYC)."]}}